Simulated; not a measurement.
{"formula": "Ca2LaMn2O7", "space_group": "Cmcm", "property": "band gap", "method": {"name": "HSE06, without phonons or spin–orbit coupling", "program": "dft", "known_error": "In our tests HSE06 left no gap in two magnets that are measured to have one of about 1 eV or more."}, "notes": ["The calculation keeps the crystal's symmetry, so it could miss a gap that needs orbitals or charges to order, or atoms to pair.", "The remaining notes are on the crystal's structure and ground state.", "r²SCAN+U can choose the wrong magnetic order, or give one to a crystal that really has none."], "caution": "The crystal's structure or ground state is in some doubt; see the notes after the results.", "values": {"band_gap_eV": 0.0, "sizes_of_the_largest_moments_within_atomic_spheres_μB": {"Mn": 3.01}}, "structure": {"cell": {"a": 19.097, "b": 5.507, "c": 5.416}, "sites": [["Ca", "8g", 0.1854, 0.2336, 0.25], ["La", "4c", 0, 0.2528, 0.25], ["Mn", "8g", 0.1029, 0.7491, 0.25], ["O", "4c", 0, 0.6973, 0.25], ["O", "8e", 0.0875, 0, 0], ["O", "8e", 0.3914, 0, 0], ["O", "8g", 0.199, 0.8043, 0.25]], "relaxed_in": "r²SCAN+U (U = 1.7 eV on Mn)", "starting_structure": "a calculated one from the Open Quantum Materials Database"}, "ground_state": {"method": "r²SCAN+U", "program": "dft", "energy_above_hull_meV_per_atom": 3, "band_gap_eV": 0.0, "magnetic_order": "antiferromagnetic", "kind_of_order_is_decided_in_this_method": false}, "notes_on_the_results": {"notes": ["The remaining notes are on the crystal's structure and ground state.", "The magnetic order is undecided, since the lowest states are too close to rank with confidence.", "The crystal comes out as a metal with its U, which suits insulators: a U favours moments, and an order of charges or orbitals that would open a gap can be missed."]}, "run_times": {"this_property": ["HSE06 single point with band energies (24 atoms, 75 k-points, bands at 7 k-points, spin-polarised): 16 min on 16 vCPUs (AMD EPYC).", "HSE06 single point with band energies (24 atoms, 75 k-points, bands at 7 k-points, spin-polarised): 6.9 min on 32 vCPUs (AMD EPYC).", "PBEsol+U single point, 2 runs (24 atoms, 15 k-points, spin-polarised): 17 to 21 s each on 4 vCPUs (AMD EPYC).", "PBEsol+U search for the lowest filling of the orbitals (24 atoms, 15 k-points, spin-polarised, light settings): 84 s on 4 vCPUs (AMD EPYC).", "Together these used 8.1 vCPU-hours."]}}